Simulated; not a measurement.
{"formula": "Sc3RhInGa2Ge2", "space_group": "Amm2", "property": "electric field gradients and quadrupole couplings", "method": {"name": "r²SCAN", "program": "dft", "known_error": "In our tests on 74 crystals, 83 quadrupole couplings of various elements lay typically 10% from the measured ones, and within 25% four times in five, though small ones can be far off."}, "notes": ["The gradients are for atoms at rest. Vzz is the tensor's principal value of largest size. A coupling is the size of eQVzz/h, for the isotope's tabulated quadrupole moment Q (Stone, IAEA, INDC(NDS)-0833, 2021). A site's number counts its element's sites in the structure's order.", "Spin–orbit coupling is left out, which can move the gradients at and beside In. In our tests it moved some heavy elements' by next to nothing, and Bi's in Bi₂Se₃ by over half."], "caution": "Some of these results are doubtful; see the notes after them.", "values": {"sites": {"Sc1": {"Vzz_1e21_V_per_m2": 1.62, "asymmetry": 0.95, "isotope": "45Sc", "quadrupole_coupling_size_MHz": 8.62, "highest_NQR_line_MHz": 1.67}, "Sc2": {"Vzz_1e21_V_per_m2": 0.88, "asymmetry": 0.5, "isotope": "45Sc", "quadrupole_coupling_size_MHz": 4.68, "highest_NQR_line_MHz": 0.976}, "Rh": {"Vzz_1e21_V_per_m2": -3.19, "asymmetry": 0.78}, "In": {"Vzz_1e21_V_per_m2": -13.2, "asymmetry": 0.4, "isotope": "115In", "quadrupole_coupling_size_MHz": 247, "highest_NQR_line_MHz": 40.6}, "Ga": {"Vzz_1e21_V_per_m2": -9.17, "asymmetry": 0.37, "Vzz_axis": "along a", "isotope": "69Ga", "quadrupole_coupling_size_MHz": 37.9, "highest_NQR_line_MHz": 19.4}, "Ge": {"Vzz_1e21_V_per_m2": -8.1, "asymmetry": 0.07, "isotope": "73Ge", "quadrupole_coupling_size_MHz": 38.4, "highest_NQR_line_MHz": 6.39}}}, "structure": {"cell": {"a": 4.064, "b": 11.677, "c": 6.853}, "sites": [["Sc", "2a", 0, 0, 0], ["Sc", "4d", 0, 0.2075, 0.3869], ["Rh", "2a", 0, 0, 0.6125], ["In", "2b", 0.5, 0, 0.3502], ["Ga", "4e", 0.5, 0.1204, 0.7182], ["Ge", "4e", 0.5, 0.1718, 0.0877]], "relaxed_in": "r²SCAN", "starting_structure": "a calculated one from the Open Quantum Materials Database"}, "ground_state": {"method": "r²SCAN", "program": "dft", "energy_above_hull_meV_per_atom": 20, "magnetic_order": "none"}, "notes_on_the_results": {"notes": ["By Löwdin's projections, Ga's p orbital along the axis of Vzz holds 0.98 electrons, and the two across it 0.70 each on average. These counts move charge from anions to cations, so they compare only between sites with like neighbours, and to about 0.03 electron. In our tests such counts followed large changes of a gradient, but not always those of about 10%.", "At Sc1, Sc2, Rh, In and Ge, a coarser mesh of k-points may change the gradient by up to a quarter, or by 0.04 × 10²¹ V/m² where it is small.", "Where the asymmetry is near 1, Vzz's sign and axis say little."]}, "run_times": {"this_property": ["r²SCAN single point with electric field gradients, 2 runs (9 atoms): 22 s (1,152 k-points) and 46 s (2,448 k-points) on 16 vCPUs (AMD EPYC).", "r²SCAN single point (9 atoms, 540 k-points): 55 s on 4 vCPUs (AMD EPYC).", "Together these used 22 vCPU-minutes."]}}